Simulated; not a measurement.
{"material": "Pt₃Te₄ on 6H-SiC(0001)", "family": "contacts to silicon carbide", "design": {"semiconductor": "6H-SiC", "face": "(0001)", "contact": "Pt3Te4"}, "name": "Pt₃Te₄ on 6H-SiC(0001)", "semiconductor": "6H-SiC", "semiconductor_face": "(0001)", "contact": "Pt3Te4", "contact_structure": "relaxed from COD 8104024", "contact_space_group": "R-3m", "spin": "none, so any magnetic order is left out", "terminating_element": null, "segregated_element": null, "method": "Periodic cells of alternating semiconductor and contact, each with two interfaces and its own orientation of the contact, which takes the strain. The learned potential PET-MAD chose each cell's endings and arrangement. Our DFT code then relaxed all but the semiconductor's middle in r²SCAN (PAW, 480 eV). A barrier joins r²SCAN's Fermi level to the bulk's HSE06 band edges through the electrostatic potential in that middle, with spin–orbit coupling in the valence edge. It is the named face's, and the interface energy is the mean of that face's and the opposite one's. The interface energy is against the bulk semiconductor and the strained contact, whose strain energy is the learned potential's, at the chemical potentials given, which are in the middle of any range that is left free, and against the pure element for any added atoms. That with no reservoir has each cell at the potentials that favour it least, of those that the two crystals allow. A relaxation has settled once its forces are under 0.12 eV/Å and the next step promises under 0.03 eV, or once they are under 0.35 eV/Å and two steps have gained under 0.03 eV.", "check_against_measurements": {"summary": "This method failed its comparison with measurements on such contacts. Against 8 published barriers of cleanly laid or reacted contacts on bare 6H-SiC, it was 0.39 eV off (root mean square), and 0.18 eV too high on average. Seven more, on oxygen-covered 3C-SiC, were 0.71 eV too low. Over all 15, the difference between two contacts was 0.51 eV off, which is worse than the 0.41 eV of predicting none, and had the right sign in only 12 of 23 pairs that differ by 0.2 eV or more. Most compounds, and interface energies, are unchecked. The calculated gaps are 0.11 to 0.14 eV under the measured ones in Hara's thesis (Kyoto University). So these values are this method's, and aren't known to be a real contact's.", "properties": {}}, "notes": ["with one cell, the barrier is that of the arrangement found, and another search could give a different one", "on this polar face the barrier is rough, as the potential's slope in the semiconductor's middle is followed in a straight line to the face", "every interface is clean and at 0 K; the search lets the outer 3 to 4 Å of each crystal mix, which for a reactive metal can take up most or all of the contact, as that may be only 11 Å thick", "the search is short and can miss the lowest arrangement, and the barriers have no image lowering or band bending", "the k-mesh is shifted to leave out the zone's centre, so states at a band's very edge aren't sampled; a negative barrier means that the Fermi level lies in the band, and its size is rough", "VASP supplied the band edges' small steps from the k-mesh to the true extrema, and the spin–orbit shift", "the search could add or remove outer atoms, so the element that meets the contact needn't be the one that usually ends this face"], "electron_barrier_eV": 0.79, "hole_barrier_eV": 2.12, "hse06_band_gap_eV": 2.91, "interface_energy_J_per_m2": 0.78, "interface_energy_with_no_reservoir_J_per_m2": 1.38, "values_are": "means over the cells", "cells_without_a_result": 0, "barrier_standard_error_eV": 0.27, "barrier_standard_error_is": "from the 0.27 eV by which such a contact's cells usually scatter", "chemical_potentials_against_the_elements_eV": {"Si": -0.36, "C": -0.36, "Pt": -0.49, "Te": -0.36}, "cells": [{"contact_face": "(0001)", "contact_strains_percent": [1.6, 1.6], "area_angstrom2": 57.4, "formula": "C63Pt15Si71Te16", "electron_barrier_eV": 0.79, "hole_barrier_eV": 2.12, "interface_energy_J_per_m2": 0.78, "rough_electron_barrier_at_the_opposite_face_eV": 0.62, "k_mesh": [4, 4, 1], "largest_force_eV_per_angstrom": 0.213, "relaxation_settled": true, "thickest_mixed_layer_angstrom": 0.0, "contact_atoms": 31, "contact_atoms_over_3.6_angstrom_from_the_semiconductors": 18, "structure_from_the_learned_potential": {"lattice_angstrom": [[-1.538, 7.993, 0.0], [-6.153, -5.329, 0.0], [-1.056, -1.917, 40.336]], "species": ["Pt", "Pt", "Te", "Te", "Te", "Te", "Pt", "Pt", "Pt", "Pt", "Pt", "Pt", "Si", "Si", "Si", "Si", "Si", "Si", "Si", "C", "C", "C", "C", "C", "C", "C", "Si", "Si", "Si", "Si", "Si", "Si", "Si", "C", "C", "C", "C", "C", "C", "C", "Si", "Si", "Si", "Si", "Si", "Si", "Si", "C", "C", "C", "C", "C", "C", "C", "Si", "Si", "Si", "Si", "Si", "Si", "Si", "C", "C", "C", "C", "C", "C", "C", "Si", "Si", "Si", "Si", "Si", "Si", "Si", "C", "C", "C", "C", "C", "C", "C", "Si", "Si", "Si", "Si", "Si", "Si", "Si", "C", "C", "C", "C", "C", "C", "C", "Si", "Si", "Si", "Si", "Si", "Si", "Si", "C", "C", "C", "C", "C", "C", "C", "Si", "Si", "Si", "Si", "Si", "Si", "Si", "C", "C", "C", "C", "C", "C", "C", "Si", "Si", "Si", "Si", "Si", "Si", "Si", "C", "C", "C", "C", "C", "C", "C", "Si", "Si", "Si", "Si", "Si", "Si", "Si", "Si", "Pt", "Pt", "Pt", "Te", "Te", "Te", "Te", "Te", "Te", "Te", "Te", "Pt", "Pt", "Pt", "Pt", "Te", "Te", "Te", "Te"], "cartesian_positions_angstrom": [[-5.854, -4.716, -16.429], [-6.549, -0.669, -16.424], [-4.531, -2.39, -16.307], [-1.708, 2.34, -16.32], [-2.531, 6.272, -16.197], [-5.265, 1.672, -16.147], [-6.036, -0.064, -13.658], [-4.491, -2.605, -13.658], [-0.068, 0.11, -13.656], [-3.108, 5.45, -13.632], [-1.649, 2.568, -13.647], [-4.649, 2.52, -13.614], [-1.463, 6.25, -12.287], [-6.18, -1.857, -12.261], [-3.138, 3.598, -12.246], [-1.797, 0.736, -12.238], [-4.36, 0.7, -12.227], [-6.148, 3.584, -12.235], [-3.066, -1.475, -12.221], [-1.526, 6.222, -10.419], [-6.156, -1.786, -10.402], [-3.087, 3.557, -10.39], [-4.607, 0.875, -10.376], [-1.549, 0.883, -10.381], [-6.156, 3.553, -10.386], [-3.074, -1.766, -10.367], [-1.539, 4.442, -9.772], [-4.617, 4.451, -9.752], [-6.166, -3.56, -9.758], [-6.143, 1.771, -9.762], [-4.616, -0.895, -9.735], [-3.08, 1.776, -9.74], [-1.534, -0.888, -9.742], [-1.539, 4.443, -7.889], [-4.618, 4.442, -7.875], [-6.156, -3.555, -7.879], [-4.621, -0.892, -7.864], [-6.153, 1.775, -7.882], [-1.533, -0.891, -7.868], [-3.078, 1.78, -7.867], [-3.077, -0.001, -7.23], [-6.156, 0.0, -7.233], [-1.539, 2.666, -7.234], [-7.69, 2.664, -7.231], [-4.617, 2.665, -7.231], [-3.077, 5.327, -7.232], [-4.618, -2.667, -7.228], [-4.617, -2.666, -5.345], [-6.156, 0.0, -5.348], [-3.077, -0.0, -5.346], [-4.617, 2.664, -5.346], [-0.0, 0.0, -5.347], [-1.538, 2.666, -5.349], [-3.078, 5.327, -5.348], [-6.154, -3.552, -4.714], [-1.539, 4.441, -4.714], [-4.616, -0.888, -4.716], [-6.154, 1.776, -4.715], [-1.538, -0.889, -4.716], [-3.077, 1.777, -4.716], [-4.616, 4.44, -4.715], [-6.153, -3.553, -2.831], [-1.538, 4.441, -2.831], [-4.615, -0.888, -2.831], [-6.153, 1.776, -2.831], [-1.538, -0.888, -2.831], [-3.077, 1.776, -2.831], [-4.615, 4.441, -2.831], [-1.538, 0.888, -2.204], [-3.077, 3.553, -2.204], [-6.153, -1.776, -2.204], [-1.538, 6.217, -2.204], [-3.077, -1.776, -2.204], [-4.615, 0.888, -2.204], [-6.153, 3.553, -2.204], [-1.538, 0.888, -0.317], [-3.077, 3.553, -0.317], [-6.153, -1.776, -0.317], [-1.538, 6.217, -0.317], [-3.077, -1.776, -0.317], [-4.615, 0.888, -0.317], [-6.153, 3.553, -0.317], [-4.615, -2.664, 0.314], [-6.153, 0.0, 0.314], [-3.077, 0.0, 0.314], [-4.615, 2.664, 0.314], [0.0, 0.0, 0.314], [-1.538, 2.664, 0.314], [-3.077, 5.329, 0.314], [-4.615, -2.664, 2.206], [-6.153, 0.0, 2.206], [-3.077, 0.0, 2.206], [-4.615, 2.664, 2.206], [0.0, 0.0, 2.206], [-1.538, 2.664, 2.206], [-3.077, 5.329, 2.206], [-1.538, 0.888, 2.831], [-3.077, 3.553, 2.831], [-6.153, -1.776, 2.831], [-1.538, 6.217, 2.831], [-3.077, -1.776, 2.831], [-4.615, 0.888, 2.831], [-6.153, 3.553, 2.831], [-1.538, 0.889, 4.724], [-3.079, 3.553, 4.725], [-6.152, -1.772, 4.724], [-1.539, 6.22, 4.723], [-3.078, -1.777, 4.724], [-4.612, 0.888, 4.723], [-6.153, 3.554, 4.72], [-6.152, -3.549, 5.341], [-1.541, 4.443, 5.342], [-4.613, -0.888, 5.349], [-6.15, 1.777, 5.34], [-1.542, -0.888, 5.346], [-3.076, 1.776, 5.347], [-4.618, 4.44, 5.346], [-6.145, 1.777, 7.231], [-1.542, 4.445, 7.234], [-6.15, -3.549, 7.235], [-3.07, 1.779, 7.248], [-4.625, 4.438, 7.248], [-1.545, -0.89, 7.248], [-4.61, -0.886, 7.252], [-7.685, 2.663, 7.84], [-6.156, 0.002, 7.853], [-3.085, 5.319, 7.858], [-1.528, 2.672, 7.86], [-4.611, 2.662, 7.863], [-3.077, 0.01, 7.873], [-4.622, -2.662, 7.874], [-7.68, 2.648, 9.72], [-6.153, 0.001, 9.737], [-1.516, 2.685, 9.754], [-3.107, 5.306, 9.769], [-4.602, 2.664, 9.783], [-4.635, -2.657, 9.803], [-3.078, 0.029, 9.822], [-1.541, -0.905, 10.33], [-4.648, 4.433, 10.385], [-4.637, -0.867, 10.392], [-3.036, 1.831, 10.397], [-6.141, 1.758, 10.395], [-6.175, -3.587, 10.416], [-1.534, 4.458, 10.42], [-2.431, 6.916, 12.578], [-6.28, -4.12, 12.69], [-6.181, 1.694, 12.702], [-1.457, 4.733, 12.708], [-4.79, -0.607, 12.942], [-2.466, 2.266, 12.951], [-5.146, 4.182, 12.95], [-1.918, 6.862, 15.004], [-3.032, 4.495, 18.286], [-6.118, 1.842, 18.294], [-2.256, 0.518, 18.29], [-5.352, -2.165, 18.293], [-3.805, 2.283, 19.658], [-6.872, -0.38, 19.66], [-3.037, -1.711, 19.644], [-6.098, -4.374, 19.677], [-2.263, 6.717, 21.058], [-5.327, 4.068, 20.992], [-1.49, 2.733, 21.065], [-4.578, 0.062, 20.99]]}, "structure_relaxed_in_r2scan": {"lattice_angstrom": [[-1.538, 7.993, 0.0], [-6.153, -5.329, 0.0], [-0.942, -1.879, 40.264]], "species": ["Pt", "Pt", "Te", "Te", "Te", "Te", "Pt", "Pt", "Pt", "Pt", "Pt", "Pt", "Si", "Si", "Si", "Si", "Si", "Si", "Si", "C", "C", "C", "C", "C", "C", "C", "Si", "Si", "Si", "Si", "Si", "Si", "Si", "C", "C", "C", "C", "C", "C", "C", "Si", "Si", "Si", "Si", "Si", "Si", "Si", "C", "C", "C", "C", "C", "C", "C", "Si", "Si", "Si", "Si", "Si", "Si", "Si", "C", "C", "C", "C", "C", "C", "C", "Si", "Si", "Si", "Si", "Si", "Si", "Si", "C", "C", "C", "C", "C", "C", "C", "Si", "Si", "Si", "Si", "Si", "Si", "Si", "C", "C", "C", "C", "C", "C", "C", "Si", "Si", "Si", "Si", "Si", "Si", "Si", "C", "C", "C", "C", "C", "C", "C", "Si", "Si", "Si", "Si", "Si", "Si", "Si", "C", "C", "C", "C", "C", "C", "C", "Si", "Si", "Si", "Si", "Si", "Si", "Si", "C", "C", "C", "C", "C", "C", "C", "Si", "Si", "Si", "Si", "Si", "Si", "Si", "Si", "Pt", "Pt", "Pt", "Te", "Te", "Te", "Te", "Te", "Te", "Te", "Te", "Pt", "Pt", "Pt", "Pt", "Te", "Te", "Te", "Te"], "cartesian_positions_angstrom": [[-5.938, -4.638, -16.448], [-6.66, -0.599, -16.44], [-4.627, -2.302, -16.295], [-1.796, 2.403, -16.308], [-2.646, 6.344, -16.228], [-5.393, 1.731, -16.154], [-6.139, -0.046, -13.622], [-4.507, -2.538, -13.645], [0.016, 0.162, -13.695], [-3.098, 5.361, -13.674], [-1.608, 2.538, -13.628], [-4.652, 2.517, -13.626], [-1.57, 6.316, -12.293], [-6.187, -1.847, -12.24], [-3.132, 3.55, -12.256], [-1.76, 0.673, -12.244], [-4.38, 0.678, -12.258], [-6.104, 3.637, -12.251], [-2.987, -1.469, -12.238], [-1.539, 6.235, -10.412], [-6.154, -1.778, -10.38], [-3.086, 3.555, -10.386], [-4.602, 0.875, -10.379], [-1.546, 0.883, -10.367], [-6.152, 3.562, -10.39], [-3.07, -1.763, -10.36], [-1.542, 4.451, -9.775], [-4.614, 4.458, -9.759], [-6.165, -3.559, -9.762], [-6.139, 1.775, -9.783], [-4.609, -0.891, -9.742], [-3.077, 1.774, -9.748], [-1.538, -0.882, -9.735], [-1.538, 4.444, -7.883], [-4.613, 4.44, -7.871], [-6.15, -3.556, -7.874], [-4.614, -0.892, -7.86], [-6.15, 1.774, -7.886], [-1.53, -0.892, -7.854], [-3.074, 1.776, -7.864], [-3.074, -0.002, -7.232], [-6.152, 0.001, -7.241], [-1.535, 2.665, -7.241], [-7.686, 2.662, -7.237], [-4.614, 2.663, -7.24], [-3.075, 5.326, -7.234], [-4.613, -2.668, -7.235], [-4.613, -2.667, -5.343], [-6.153, 0.0, -5.347], [-3.075, -0.001, -5.342], [-4.615, 2.663, -5.347], [0.004, -0.001, -5.344], [-1.535, 2.665, -5.347], [-3.075, 5.325, -5.343], [-6.151, -3.553, -4.718], [-1.536, 4.44, -4.718], [-4.614, -0.889, -4.719], [-6.152, 1.775, -4.717], [-1.536, -0.89, -4.718], [-3.075, 1.776, -4.719], [-4.614, 4.438, -4.718], [-6.153, -3.553, -2.831], [-1.538, 4.441, -2.831], [-4.615, -0.888, -2.831], [-6.153, 1.776, -2.831], [-1.538, -0.888, -2.831], [-3.077, 1.776, -2.831], [-4.615, 4.441, -2.831], [-1.538, 0.888, -2.204], [-3.077, 3.553, -2.204], [-6.153, -1.776, -2.204], [-1.538, 6.217, -2.204], [-3.077, -1.776, -2.204], [-4.615, 0.888, -2.204], [-6.153, 3.553, -2.204], [-1.538, 0.888, -0.317], [-3.077, 3.553, -0.317], [-6.153, -1.776, -0.317], [-1.538, 6.217, -0.317], [-3.077, -1.776, -0.317], [-4.615, 0.888, -0.317], [-6.153, 3.553, -0.317], [-4.615, -2.664, 0.314], [-6.153, 0.0, 0.314], [-3.077, 0.0, 0.314], [-4.615, 2.664, 0.314], [0.0, 0.0, 0.314], [-1.538, 2.664, 0.314], [-3.077, 5.329, 0.314], [-4.615, -2.664, 2.206], [-6.153, 0.0, 2.206], [-3.077, 0.0, 2.206], [-4.615, 2.664, 2.206], [0.0, 0.0, 2.206], [-1.538, 2.664, 2.206], [-3.077, 5.329, 2.206], [-1.538, 0.888, 2.831], [-3.077, 3.553, 2.831], [-6.153, -1.776, 2.831], [-1.538, 6.217, 2.831], [-3.077, -1.776, 2.831], [-4.615, 0.888, 2.831], [-6.153, 3.553, 2.831], [-1.539, 0.886, 4.72], [-3.079, 3.55, 4.72], [-6.153, -1.776, 4.72], [-1.54, 6.217, 4.719], [-3.077, -1.78, 4.717], [-4.613, 0.885, 4.718], [-6.154, 3.551, 4.715], [-6.152, -3.554, 5.345], [-1.541, 4.44, 5.345], [-4.61, -0.891, 5.349], [-6.15, 1.775, 5.341], [-1.542, -0.892, 5.349], [-3.076, 1.773, 5.35], [-4.62, 4.438, 5.348], [-6.147, 1.772, 7.223], [-1.544, 4.439, 7.229], [-6.15, -3.556, 7.229], [-3.073, 1.774, 7.241], [-4.626, 4.435, 7.24], [-1.545, -0.896, 7.24], [-4.608, -0.892, 7.242], [-7.688, 2.655, 7.853], [-6.154, -0.004, 7.852], [-3.088, 5.316, 7.869], [-1.528, 2.664, 7.864], [-4.613, 2.658, 7.869], [-3.074, 0.004, 7.884], [-4.625, -2.666, 7.882], [-7.685, 2.64, 9.724], [-6.158, -0.009, 9.725], [-1.519, 2.672, 9.747], [-3.107, 5.305, 9.775], [-4.612, 2.656, 9.774], [-4.639, -2.665, 9.796], [-3.078, 0.018, 9.822], [-1.534, -0.904, 10.371], [-4.656, 4.424, 10.387], [-4.642, -0.875, 10.394], [-3.047, 1.822, 10.389], [-6.151, 1.745, 10.403], [-6.176, -3.596, 10.447], [-1.537, 4.447, 10.399], [-2.387, 6.816, 12.61], [-6.284, -4.13, 12.72], [-6.166, 1.657, 12.708], [-1.415, 4.643, 12.683], [-4.74, -0.6, 12.935], [-2.465, 2.247, 12.943], [-5.155, 4.13, 12.936], [-1.972, 7.394, 15.006], [-3.062, 4.535, 18.249], [-6.126, 1.88, 18.252], [-2.285, 0.564, 18.262], [-5.361, -2.135, 18.264], [-3.836, 2.326, 19.63], [-6.895, -0.346, 19.615], [-3.065, -1.673, 19.616], [-6.115, -4.339, 19.637], [-2.286, 6.765, 20.994], [-5.349, 4.099, 20.944], [-1.514, 2.776, 20.995], [-4.608, 0.095, 20.94]]}}], "notes_on_the_results": {"notes": ["the search could add or remove atoms at the chemical potentials given, as if from a reservoir, and the interface energy includes what that gained; had the two crystals been their only source, with pure elements left over, the same cells would give 1.38 J/m², or less if those elements reacted in turn"]}, "run_times": ["structure search with the learned potential PET-MAD (165 atoms): 962 s on 16 vCPUs (AMD EPYC).", "r²SCAN relaxation in our DFT code (165 atoms): 237 s on 16 vCPUs (AMD EPYC).", "r²SCAN single point in our DFT code (165 atoms): 384 s on 16 vCPUs (AMD EPYC)."]}